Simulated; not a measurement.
{"fragment": "Rh(PF3)", "formula": "RhPF3", "covered_by": "PF3*, 3 in the cell, or 3.0 a nm²", "face": "Rh(111)", "about": "Part of a network of reactions for the thermal atomic layer deposition of Rh on itself. The slab was cut from the crystal at rev-vdW-DF2's lattice (a = 3.811 Å), and is 6.6 Å thick, with its lowest 50% of atoms held. In rev-vdW-DF2's tests of this slab with Cl, CO and an adatom, a finer k-mesh than the energies' moved an energy of adsorption by up to 0.01 eV (0.6%), a wider cell (where the site was the same) by 0.04 eV (2.1%), and more held layers by 0.06 eV (3.0%), where the percentages are of those energies' mean size. The clean slab has no moment in rev-vdW-DF2, but r²SCAN+rVV10 has a magnetic state that is 3 meV an atom lower, which isn't used.", "method": "Plane-wave PAW DFT in our DFT code. rev-vdW-DF2 made the structures and vibrations, from starts that learned potentials proposed, and r²SCAN+rVV10, optB88-vdW and RPBE are single points on those structures. optB88-vdW is close kin to rev-vdW-DF2, so their agreement shows little. RPBE has no dispersion, so it binds large fragments too weakly, to the slab and to each other. A star marks what is adsorbed. Energies are electronic, with no zero-point energy unless they say so. PET-MAD ran with D3 dispersion. The slab is Rh64, with its lowest 32 atoms held, in a cell of 1.01 nm² by 25 Å, with a dipole correction. Its k-mesh is 2×2 shifted for structures and 3×3 shifted for energies, which are extrapolated from a Gaussian smearing of 0.2 eV. Each energy had a search for lower electronic states. rev-vdW-DF2's also tested for a magnet, and the other methods have spin only where it found one. In a bond or a structure the slab's atoms are marked (s) and the layer's (l), and z is from the slab's highest atom under the layer alone. Atoms count as bonded within 1.22 times the sum of their covalent radii plus 0.1 Å, and hollows of different stacking aren't told apart. Wavenumbers are with the slab held still, so by the reduced mass the stretch of a bond to one of its atoms is too low, by up to about half where that atom is much the lighter. The layer is held still too, so the stretch of a heavy atom's bond to one of its light atoms can be several times too low. The layer's copies are spectators, and whatever the equation names is added to them. Every structure has that same count, which stay whole on the slab but are arranged anew, and its energy is taken against the layer alone, as its own search arranged it, which needn't be the lowest way. What is added can squeeze the spectators into the rest of a small cell, which can cost more than on a wide face at this coverage. Only a metal atom that is added, bare or in a complex, may bond to spectators, and not if one of its ligands is their like. Any other bond to one counts as another species, and so as another step. Whether such a layer would form, or last at a process's temperature, isn't tested here.", "the_layer_alone_in_rev-vdW-DF2": {"copies_by_their_bonds": {"P to 1 Rh": 3}}, "known_errors": ["Against 9 binding energies of H, O and small molecules on Ru, Rh and Ir, derived from measurements, the mean absolute error was 0.33 eV (29% of the mean size) in rev-vdW-DF2, 0.49 (43%) in r²SCAN+rVV10, 0.33 (29%) in optB88-vdW and 0.29 (25%) in RPBE. In rev-vdW-DF2, all of them were too strong. RPBE's error is mostly that of NH₃ and two alkanes, which it binds too weakly or not at all. In rev-vdW-DF2, 7 differences between them of over 0.2 eV (0.61 on average) were 25% off, and 100% had the right sign. So rev-vdW-DF2 missed our pass mark (0.2 eV and 25%, with differences under 50% off and 85% right in sign). Trends between faces are barely tested. No measured case had a halogen, a precursor or a large ligand, or was on Mo or a compound.", "In all 26 whole reactions that were checked against tabulated enthalpies (of metal halides, carbonyls and RuO₄), all four methods put the way from the gaseous precursor to the film too far uphill, by a mean 1.6 to 1.9 eV a molecule (47% to 57% of the mean size). Their spread doesn't show this error, and how it's shared among the steps is unknown.", "That check is of clean faces. Among spectators only two values were checked, water's binding among O on Ru and CO's barrier to burning among O on Rh (with 0.44 of a layer, against the measured 0.5), and the mean absolute error was 0.18 eV (20% of the mean size) in rev-vdW-DF2, 0.33 (37%) in r²SCAN+rVV10, 0.18 (21%) in optB88-vdW and 0.27 (30%) in RPBE. These are too few for a pass.", "A lower arrangement may exist. A fragment that is no step's reactant has seldom had such a start.", "Of 161 random states and tops on covered faces, a search twice as long from another seed found one lower by over 0.1 eV for 29 (18%), by 1.12 eV at most, and only a higher one for 25. It found one for 1 of the 2 that had none.", "In 14 random cases with no spin in the narrower cells, VASP's r²SCAN+rVV10 gave the saddles' heights over their two ends within 0.008 eV of this program's on average (1.0% of their mean size), and 0.04 eV at worst."], "search": "The learned potential PET-MAD relaxed 56 starts, and then 32 changes to the lowest. Some were set aside, as it broke up (3 starts); it bonded to a spectator (1 start). Another learned potential relaxed the lowest again. DFT relaxed 5 of the proposed structures.", "reaction": "Rh(solid) + 3 HF(g) + PH3(g) → Rh(PF3)* + 3 H2(g)", "its_energy_eV": {"covered": {"rev-vdW-DF2": -1.66, "r²SCAN+rVV10": -2.07, "optB88-vdW": -1.95, "RPBE": -0.68, "range": "1.39 eV, 87% of their mean size (0.41 eV without RPBE)", "signs": "agree"}}, "in_rev-vdW-DF2": {"bonded": "Rh to 3 Rh", "bonds_to_the_slab_Å": {"Rh1–Rh(s)": [2.53, 2.56, 2.63]}, "own_bonds_Å": {"Rh1–P3": 2.15, "F2–P3": 1.58, "P3–F4": 1.58, "P3–F5": 1.58}, "bader_charge_e": 0.09, "bader_charges_e": {"Rh1": 0.07, "F2": -0.79, "P3": 2.42, "F4": -0.8, "F5": -0.8}, "work_function_eV": {"the_layer_alone": 5.61, "with_it": 5.6}, "wavenumbers_cm-1": "21 30 46 75 93 144 193 200 262 343 344 490 792 805 815", "to_the_nearest_spectators_Å": ["Rh1–F(l) 2.64", "Rh1–F(l) 2.68", "F5–F(l) 3.31"], "structure_Å": "Rh1 0.00 0.00 1.90; F2 -0.16 1.62 4.69; P3 0.18 1.74 3.14; F4 -0.66 3.05 2.86; F5 1.60 2.43 3.29; Rh(s) -0.02 -1.64 -0.17; Rh(s) -1.37 0.73 -0.14; Rh(s) 1.33 0.72 -0.14; F(l) -1.66 -1.66 3.09; F(l) 1.57 -1.82 3.08; F(l) 4.85 1.93 2.98"}, "notes": ["So that value says nothing of the layer's effect, and isn't given."], "run_times": ["a search for a fragment's layers with the learned potential PET-MAD (96 atoms): 1,648 s on 16 vCPUs (AMD EPYC).", "anneals by molecular dynamics, and relaxations with a learned potential, and not DFT (76 atoms): 96 s on one shared H100.", "relaxations with a learned potential, and not DFT, 2 runs (76 to 81 atoms): 1 to 3 s each on one shared H100.", "rev-vdW-DF2 relaxation of a slab in our DFT code, 9 runs (76 to 81 atoms): 60 to 995 s each on 16 vCPUs (AMD EPYC, Intel Xeon).", "rev-vdW-DF2 single point on a slab in our DFT code, with a search for lower electronic states, 4 runs (76 to 81 atoms): 34 to 615 s each on 16 vCPUs (AMD EPYC).", "a search for a fragment's poses with the learned potential PET-MAD (69 atoms): 577 s on 16 vCPUs (AMD EPYC).", "a search for a fragment's poses among spectators with the learned potential PET-MAD (81 atoms): 355 s on 16 vCPUs (Intel Xeon).", "r²SCAN+rVV10 single point on a slab in our DFT code, with a search for lower electronic states, 2 runs (76 to 81 atoms): 227 to 470 s each on 16 vCPUs (AMD EPYC, Intel Xeon).", "optB88-vdW single point on a slab in our DFT code, with a search for lower electronic states, 2 runs (76 to 81 atoms): 56 to 82 s each on 16 vCPUs (AMD EPYC).", "RPBE single point on a slab in our DFT code, with a search for lower electronic states, 2 runs (76 to 81 atoms): 60 to 78 s each on 16 vCPUs (AMD EPYC).", "rev-vdW-DF2 force constants of an adsorbate by finite differences in our DFT code (81 atoms): 875 s on 16 vCPUs (Intel Xeon)."]}